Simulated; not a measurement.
{"formula": "Ti3WC4", "space_group": "R-3m", "property": "relaxed structure and formation energy", "method": {"name": "r²SCAN", "program": "dft", "known_error": "On alloys and other crystals with few anions or none in our tests, it missed measured formation enthalpies by 0.05 eV per atom and volumes by 1.5% on average. Its competing phases and elements may have used any of our builds. Put on one zero, their energies agreed within 0.13 meV per atom in nine of ten, but about one magnetic run in fifty ended in another state."}, "notes": ["A learned potential took the relaxation's first steps, and DFT finished it. No distortion of lower symmetry was looked for, except any that an order of spins or orbitals brings, so the crystal may be unstable against one.", "The values with spin–orbit coupling rest on a further run, with no atom moved. All the others leave it out.", "The hull is built from a list of measured and predicted phases of these elements, in the same method. Most of those were relaxed by a learned potential and then loosely by DFT, which in a few left the potential's cell as it was.", "In our tests the cohesive energies of 22 transition metals missed by 0.4 eV per atom on average, and a compound carries its elements' errors in proportion.", "The states at the Fermi level are averaged over about 0.1 eV.", "A label such as Ti1 counts that element's sites, in the structure's order.", "The formation energy is relative to ω-Ti (lower in r²SCAN than its usual form), bcc W and graphite.", "The relaxed crystal is itself among the listed phases, one from the Materials Project."], "values": {"formation_energy_eV_per_atom": -0.749, "energy_above_hull_meV_per_atom": 57, "cohesive_energy_eV_per_atom": 7.31, "band_gap_eV": 0.0, "states_at_fermi_level_per_eV_per_atom": 0.23, "unenhanced_sommerfeld_coefficient_mJ_per_K2_per_mol_of_atoms": 0.53, "density_g_per_cm3": 7.67, "volume_Å3_per_atom": 10.17, "magnetic_order": "none", "formation_energy_with_spin_orbit_eV_per_atom": -0.741, "band_gap_with_spin_orbit_eV": 0.0, "states_at_fermi_level_with_spin_orbit_per_eV_per_atom": 0.23, "dimensions_of_bonding": 3, "is_polar": false, "nearest_neighbours_Å": {"Ti–C": 2.15, "W–C": 2.17}, "neighbours": {"Ti1": "6 C at 2.17 Å and 12 Ti (6 at 3.05 and 6 at 3.06 Å) [TiC₆ octahedron]", "Ti2": "6 C (3 at 2.15 and 3 at 2.18 Å), 9 Ti (3 at 3.05 and 6 at 3.06 Å) and 3 W at 3.08 Å [TiC₆ octahedron]", "W": "6 C at 2.17 Å, 6 W at 3.06 Å and 6 Ti at 3.08 Å [WC₆ octahedron]", "C1": "3 W at 2.17 Å and 3 Ti at 2.18 Å", "C2": "6 Ti (3 at 2.15 and 3 at 2.17 Å)"}, "lowest_mixture_of_other_formulas": [{"formula": "Ti5WC6", "space_group": "C2/m", "share_of_atoms": 0.5, "formation_energy_eV_per_atom": -0.87, "structure_is_from": "Alexandria"}, {"formula": "Ti2WC3", "space_group": "P6_3/mmc", "share_of_atoms": 0.5, "formation_energy_eV_per_atom": -0.743, "structure_is_from": "our own calculations"}], "energy_above_that_mixture_meV_per_atom": 57}, "structure": {"cell": {"a": 3.059, "c": 30.114}, "sites": [["Ti", "3a", 0, 0, 0], ["Ti", "6c", 0, 0, 0.2506], ["W", "3b", 0, 0, 0.5], ["C", "6c", 0, 0, 0.125], ["C", "6c", 0, 0, 0.375]], "relaxed_in": "r²SCAN", "before_relaxation": {"source": "a calculated one from the Materials Project", "space_group": "R-3m", "cell": {"a": 3.069, "c": 30.173}, "sites": [["Ti", "3a", 0, 0, 0], ["Ti", "6c", 0, 0, 0.2506], ["W", "3b", 0, 0, 0.5], ["C", "6c", 0, 0, 0.1248], ["C", "6c", 0, 0, 0.3749]]}}, "notes_on_the_results": {"notes": ["Through its 6 C, Ti1 shares edges with 12 Ti, and corners with 6 Ti (Ti–C–Ti 180°). Through its 6 C, Ti2 shares edges with 9 Ti and 3 W, and corners with 3 Ti (Ti–C–Ti 180°) and 3 W. Through its 6 C, W shares edges with 6 Ti and 6 W, and corners with 6 Ti.", "Another structure of this formula, one from Alexandria in space group I4/mmm, lies 42 meV per atom below the crystal. That structure has a formation energy of −0.791 eV per atom and 10.1 Å³ per atom, and is listed with 8 atoms in its primitive cell. On its own mesh of k-points, that structure's gap is zero in r²SCAN.", "No lower state came from starting with parallel or opposed spins.", "Its electrons could fill whole bands, but these overlap the next by at least 1.54 eV."]}, "run_times": {"relaxation_and_ground_state": ["The learned potential PET-MAD, first guess at the structure, which DFT may not use (8 atoms): 15 s on 4 vCPUs (Intel Xeon).", "r²SCAN single point, 10 runs: from 3 s (8 atoms, 512 k-points, light settings) to 38 s (16 atoms, 256 k-points, spin-polarised, light settings) on 4 vCPUs, summing to 2.3 min.", "r²SCAN relaxation, 2 runs (8 atoms): 8 s (432 k-points, 5 steps) and 16 s (1,024 k-points, 4 steps) on 4 vCPUs.", "r²SCAN single point with band energies (8 atoms, 675 k-points, bands at 276 k-points): 10 s on 4 vCPUs (AMD EPYC 9R45).", "r²SCAN single point with density of states (8 atoms, 256 k-points, 2,048-point k-mesh for the density of states): 6 s on 4 vCPUs (AMD EPYC 9R45).", "r²SCAN+SOC single point with density of states (8 atoms, 256 k-points, 2,048-point k-mesh for the density of states): 3 s on one H100 GPU.", "Together these used 13 vCPU-minutes and 3 s of an H100."]}}